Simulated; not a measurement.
{"formula": "Rb2CdThO4", "space_group": "P2/m", "property": "spin–orbit splittings at the band edges", "method": {"name": "r²SCAN with spin–orbit coupling", "program": "dft", "known_error": "In our tests on 11 semiconductors with no atom heavier than tellurium, r²SCAN's split-off energies were typically 5% under the measured ones (in Carrier and Wei, arXiv:cond-mat/0403409), while its gaps are usually too narrow, and its spin splittings have had only one test against measurement (Sakano et al., arXiv:1205.3005)."}, "notes": ["The bands, and so the gap, were made self-consistent with spin–orbit coupling, with no atom moved.", "The crystal has an inversion, which with time reversal keeps every level twofold, so no band's spins are split.", "Coordinates of k are in the reciprocal axes of the conventional cell.", "The remaining notes are on the crystal's structure and ground state.", "The gap in r²SCAN is typically 20 to 30% too narrow, by our tests.", "With spin–orbit coupling a gap in r²SCAN is usually too narrow, so it needn't be nearer the real one than the gap without."], "values": {"r²SCAN_gap_without_the_coupling_eV": 2.75, "r²SCAN_gap_with_the_coupling_eV": 2.61, "valence_top_at": "zone-boundary point k = (0.5, 0, 0)", "conduction_bottom_at": "Γ", "valence_spin_splitting_meV": 0, "valence_spin_splitting_coefficient_α_eV_Å": 0, "conduction_spin_splitting_meV": 0, "conduction_spin_splitting_coefficient_α_eV_Å": 0}, "structure": {"cell": {"a": 6.05, "b": 3.635, "c": 6.905, "beta": 108.55}, "sites": [["Rb", "1a", 0, 0, 0], ["Rb", "1e", 0.5, 0.5, 0], ["Cd", "1f", 0, 0.5, 0.5], ["Th", "1g", 0.5, 0, 0.5], ["O", "2m", 0.2364, 0, 0.6795], ["O", "2n", 0.2907, 0.5, 0.3107]], "relaxed_in": "r²SCAN", "starting_structure": "a calculated one from the Alexandria database"}, "ground_state": {"method": "r²SCAN", "program": "dft", "energy_above_hull_meV_per_atom": 46, "magnetic_order": "none"}, "repeats": [{"of": "a study of the band edges with spin–orbit coupling", "report": ["It gave no result. The electrons did not reach self-consistency."]}], "notes_on_the_results": {"notes": ["Without the coupling, neither edge is a threefold level that lies clear of the other bands, so no split-off energy is given."]}, "run_times": {"this_property": ["r²SCAN+SOC single point with band energies (8 atoms, 72 k-points, with a search for the band edges over many further k-points): 16 s on 16 vCPUs (Intel Xeon)."]}}